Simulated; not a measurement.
{"formula": "C10H10FeN12O2", "space_group": "P2_1/c", "property": "Bader charges", "method": {"name": "r²SCAN+rVV10, with Bader's analysis of the density", "program": "our DFT code", "known_error": "In our tests on over 100 crystals, our DFT code's and VASP's mean charges of an element differed by 0.01 e in the median, and by about 0.3 e at most, in perchlorates, where our DFT code's match a calculation with all the electrons."}, "notes": ["Sites are numbered by element in the order of the structure's list, and are given only where an element's atoms differ by 0.05 e or more.", "A Bader charge is not an oxidation state: in a salt it's usually smaller, and in an alloy it also counts how the atoms share the space.", "Our own script averages the atoms' charges, and gives any maximum of the density on a bond between two like atoms of a non-metal or metalloid to those atoms."], "caution": "The crystal's structure or ground state is in some doubt; see the notes after the results.", "values": {"mean_charges_e": {"Fe": 1.35, "C": 0.65, "O": -1.22, "N": -0.72, "H": 0.33}, "charges_of_unlike_sites_e": {"C1": 0.52, "C2": 1.05, "C3": 0.62, "C4": 0.5, "C5": 0.57, "N1": -1.26, "N2": -0.77, "N3": -0.76, "N4": -1.25, "N5": -0.18, "N6": -0.12, "H1": 0.1, "H2": 0.64, "H3": 0.12, "H4": 0.62, "H5": 0.15}, "mean_basin_volumes_Å3": {"Fe": 8.3, "C": 8.8, "O": 16.4, "N": 13.0, "H": 4.1}}, "structure": {"cell": {"a": 6.119, "b": 10.773, "c": 10.415, "beta": 108.8}, "sites": [["Fe", "2a", 0, 0, 0], ["C", "4e", 0.0491, 0.2474, 0.57], ["C", "4e", 0.1162, 0.7027, 0.3729], ["C", "4e", 0.1251, 0.1254, 0.5828], ["C", "4e", 0.2742, 0.2101, 0.9382], ["C", "4e", 0.3486, 0.1671, 0.4523], ["O", "4e", 0.2401, 0.5254, 0.6782], ["N", "4e", 0.1243, 0.1678, -0.0025], ["N", "4e", 0.1813, 0.5846, 0.4012], ["N", "4e", 0.2228, 0.7466, 0.7928], ["N", "4e", 0.2758, 0.0841, 0.525], ["N", "4e", 0.334, 0.5629, 0.3362], ["N", "4e", 0.3574, 0.664, 0.2714], ["H", "4e", 0.0591, 0.0601, 0.6406], ["H", "4e", 0.2366, 0.6078, 0.7222], ["H", "4e", 0.3358, 0.1442, 0.8794], ["H", "4e", 0.396, 0.5121, 0.6744], ["H", "4e", 0.4697, 0.1354, 0.403]], "relaxed_in": "r²SCAN+rVV10", "starting_structure": "a measured one from the Crystallography Open Database"}, "ground_state": {"method": "r²SCAN+rVV10", "program": "our DFT code", "energy_above_hull_meV_per_atom": 255, "magnetic_order": "none"}, "notes_on_the_results": {"notes": ["The remaining notes are on the crystal's structure and ground state.", "Its volume ends 10% smaller and its cell's b ends 6% shorter than in the measured structure from which it began. The calculation leaves out thermal and zero-point expansion.", "In our tests on crystals of molecules, so narrow a gap in r²SCAN+rVV10 was typically 40 to 50% narrower than HSE06's."]}, "run_times": {"this_property": ["Our DFT code, r²SCAN+rVV10 single point with Bader charges (70 atoms, 60 k-points): 44 s on 16 vCPUs (Intel Xeon)."]}}